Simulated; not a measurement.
{"material": "Cmcm ZrSi₂(010) on Fm-3m Co(100)", "family": "joints between two conductors", "design": {"substrate": "Co Fm-3m", "film": "ZrSi2", "fit": 1}, "method": "One abrupt interface between two stoichiometric slabs in vacuum, at 0 K, with the film strained to the substrate. Indices are on the axes of each space group's standard setting. Each crystal was relaxed beforehand in r²SCAN+rVV10 in VASP. The learned potential PET-MAD ranked its faces and endings, and with D3 chose the arrangement, and but for magnetic metals and some other magnets set the film's thinning and inner displacements and each slab's far face, which DFT holds as they are. r²SCAN+rVV10 in our DFT code (PAW, 480 eV, dipole correction) relaxed up to 6 Å on each side of the interface, and the same atoms of each slab alone, for up to three pairs of endings. The values are those of the pair with the highest work of separation less the cost of its two cuts, which is the potential's less what the bare slabs gain in DFT.", "check_against_measurements": {"summary": "The works were compared with published values for 30 pairs. The 6 pairs of solid elements, whose values rest on estimated surface energies, were 0.27 J/m² off (root mean square), but the 24 of a metal on a carbide, nitride or boride, mostly measured as liquid drops and then raised by 28% (the median by which the solid metals' calculated surface energies exceed their liquids' measured surface tensions), were 1.3 J/m² too high on average, and their differences hardly beat predicting none (1.15 against 1.26 J/m²). The work functions of 41 faces, nearly all of elements, were 0.31 eV off, and 0.11 eV too low on average. Works between other compounds, and the distance, are unchecked. About a fifth of the library was added after this comparison: most of its magnets, ordered alloys and semimetals, every crystal of over 24 atoms, and those with Pr, Nd or a noble gas.", "properties": {"work of separation": {"bar": "missed, with an error in a change of 1.18 J/m², against a bar of 0.45 and 1.44 for predicting no change", "least_change_taken_as_resolved": "1.45 J/m²"}, "contact potential": {"bar": "missed, with an error in a change of 0.41 eV, against a bar of 0.30 and 0.82 for predicting no change", "least_change_taken_as_resolved": "0.45 eV"}}}, "warnings": ["Nothing tests how far the two crystals would react in time, or whether this interface could be grown. Other faces, endings or oxygen contents can give very different values."], "substrate": {"formula": "Co", "space_group": "Fm-3m", "lattice_lengths_A": [3.502, 3.502, 3.502], "face": "(100)", "cells_in_the_ending": 1, "outer_planes_before_relaxing": "Co, Co at 1.8 Å", "bare_work_function_eV": 4.47}, "film": {"formula": "ZrSi2", "space_group": "Cmcm", "lattice_lengths_A": [3.682, 14.811, 3.664], "face": "(010)", "cells_in_the_ending": 1, "outer_planes_before_relaxing": "Si, Zr at 0.8 Å, Si₂ at 2.9 Å", "on_the_relaxed_bare_face": "each element's outermost atom lies at a depth of 0.0 Å for Si and 0.8 Å for Zr", "note": "The lattice lengths are the unstrained crystal's, and the bare levels the strained film's.", "bare_work_function_eV": 4.47}, "fit": "1 cell of ZrSi₂(010) on 2 of Co(100), with [100] along [001], in 12.3 Å² and 26 atoms; the film is strained by −4.4% and −4.9% in the plane and +4.4% along its normal", "values": {"work_of_separation_J_per_m2": 5.29, "shortest_distance_across_A": 2.31, "contact_potential_eV": -0.0}, "standard_errors": {"work_of_separation_J_per_m2": 0.01, "contact_potential_eV": 0.44}, "definitions": {"work_of_separation_J_per_m2": "The energy to part the interface into two relaxed slabs, with the film still strained.", "shortest_distance_across_A": "The shortest distance between an atom of the substrate and one of the film.", "contact_potential_eV": "The film's work function less the substrate's, on the bare faces that join.", "standard_errors": "Rough allowances for tied endings, a field in a slab, charge in r²SCAN's bands or a semimetal's gap on the k-mesh. They aren't statistical, and leave out the method's own error."}, "search": ["the learned potential PET-MAD, with D3's dispersion, relaxed 30 placings of 3 pairs of endings, and has a work of separation of 6.65 J/m² for this one", "ZrSi₂ ends, before relaxing and in one cell of its face, in Si, Zr at 0.8 Å, Si₂ at 2.9 Å", "the potential has no spin, and was given Ni in place of Co", "in the search, ferromagnetic Co kept its bulk's structure throughout"], "other_endings": ["in the same DFT with ZrSi₂ ending in Si₂, Zr at 2.1 Å, Si at 2.9 Å, which ranks 0.12 J/m² behind: contact potential +0.88 eV and work of separation 5.30 J/m², with a bare work function of 5.35 eV for ZrSi₂ and Si–Co nearest across (its joined cell's furthest atom, of Co, moved 0.13 Å)", "another pair of endings ties with the first, in this ranking or in the potential's alone, so its values could have come first"], "bonding": "shortest distance across 2.31 Å (Si–Co, the film's atom first); contacts within 1.17 times their covalent radii and 0.7 Å of both atoms' shortest: Si–Co 32.6 per nm² at 2.31 Å", "structure": {"cell_A": [[2.476, 2.476, 0.0], [-2.476, 2.476, 0.0], [0.0, 0.0, 40.32]], "symbols": "Co Co Co Co Co Co Co Co Co Co Co Co Co Co Si Zr Si Si Zr Si Si Zr Si Si Zr Si", "substrate_atoms": 14, "positions_from_the_learned_potential_A": [[0.0, 0.0, 7.27], [1.24, 1.24, 9.02], [0.0, 0.0, 10.77], [1.24, 1.24, 12.52], [0.0, 0.0, 14.27], [1.24, 1.24, 16.02], [0.0, 0.0, 17.77], [0.0, 2.48, 7.27], [1.24, 3.71, 9.02], [0.0, 2.48, 10.77], [1.24, 3.71, 12.52], [0.0, 2.48, 14.27], [1.24, 3.71, 16.02], [0.0, 2.48, 17.77], [2.47, 2.48, 33.05], [-0.0, 2.48, 32.3], [-1.24, 1.24, 30.14], [-1.24, 3.72, 30.14], [-2.47, 2.48, 27.96], [0.0, 2.48, 27.04], [-1.24, 3.71, 25.51], [-1.24, 1.24, 24.59], [0.0, 2.48, 22.4], [-2.47, 2.47, 22.4], [1.24, 1.24, 20.25], [-1.24, 1.24, 19.15]], "relaxed_positions_A": [[0.0, 0.0, 7.27], [1.24, 1.24, 9.02], [0.0, 0.0, 10.77], [1.24, 1.24, 12.52], [-0.0, -0.0, 14.26], [1.24, 1.24, 16.04], [0.0, -0.0, 17.7], [0.0, 2.48, 7.27], [1.24, 3.71, 9.02], [0.0, 2.48, 10.77], [1.24, 3.71, 12.52], [-0.0, 2.48, 14.26], [1.24, 3.71, 16.01], [-0.0, 2.48, 17.7], [2.47, 2.48, 33.1], [-0.0, 2.48, 32.35], [-1.24, 1.24, 30.19], [-1.24, 3.72, 30.19], [-2.48, 2.48, 28.01], [0.0, 2.48, 27.09], [-1.24, 3.71, 25.56], [-1.24, 1.24, 24.64], [-0.0, 2.48, 22.45], [-2.48, 2.48, 22.44], [1.24, 1.24, 20.26], [-1.24, 1.24, 19.21]], "largest_force_eV_per_A": 0.026}, "run_times": ["structure search with the learned potential PET-MAD and D3 (26 atoms): 88 s on 16 vCPUs (AMD EPYC).", "r²SCAN+rVV10 relaxation of a slab in our DFT code, 5 runs (12 to 26 atoms): 27 to 228 s each on 16 vCPUs (AMD EPYC).", "r²SCAN+rVV10 single point of a slab in our DFT code, 5 runs (12 to 26 atoms): 7 to 269 s each on 16 vCPUs (AMD EPYC, Intel Xeon)."]}